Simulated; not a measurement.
{"formula": "CsNaO", "space_group": "P4/nmm", "property": "effective masses", "method": {"name": "r²SCAN+rVV10 without spin–orbit coupling or phonons, as the bare bands' conductivity masses, averaged over each edge's carriers at 300 K", "program": "The DFT code and BoltzTraP2 26.3.1", "known_error": "We have no test on bands as narrow as its holes', whose masses depend strongly on the functional, and whose real carriers often hop as small polarons, while in our tests the electrons' masses of 12 semiconductors were 8% off HSE06's."}, "notes": ["A carrier's mass is the harmonic mean over directions.", "The distance to the next band is the least at one k-point, among the states within 0.1 eV of the edge.", "Coordinates of k are in the reciprocal axes of the conventional cell.", "The remaining notes are on the crystal's structure and ground state.", "The gap in r²SCAN+rVV10 is typically 20 to 30% too narrow, by our tests."], "caution": "Some of these results are doubtful; see the notes after them.", "structure": {"origin_choice": 2, "cell": {"a": 3.909, "c": 8.031}, "sites": [["Cs", "2c", 0.25, 0.25, 0.325], ["Na", "2a", 0.75, 0.25, 0], ["O", "2c", 0.25, 0.25, 0.8382]], "relaxed_in": "r²SCAN+rVV10", "starting_structure": "a calculated one, made by putting other elements into a structure from the Materials Project or the Crystallography Open Database and relaxing it with the learned potential PET-OMat"}, "values": {"electron_mass_mₑ": 0.37, "electron_masses_by_direction_mₑ": {"in the ab plane": 0.38, "along c": 0.36}, "electron_density_of_states_mass_mₑ": 0.37, "effective_density_of_conduction_states_at_300_K_per_cm3": 5.6e+18, "conduction_bottom_at": "Γ", "distance_to_the_next_conduction_band_eV": 0.16, "hole_mass_mₑ": 4.4, "hole_masses_by_direction_mₑ": {"in the ab plane": 3.1, "along c": 31}, "hole_density_of_states_mass_mₑ": 15, "effective_density_of_valence_states_at_300_K_per_cm3": 1.4e+21, "valence_top_at": "Γ", "distance_to_the_next_valence_band_eV": 0.0}, "ground_state": {"method": "r²SCAN+rVV10", "program": "dft", "energy_above_hull_meV_per_atom": 0, "magnetic_order": "none"}, "notes_on_the_results": {"notes": ["Two bands meet at the valence top, to within 5 meV.", "HSE06 puts the valence top near k = (0.28, 0, 0.35), so the holes' masses may differ from these."]}, "run_times": {"this_property": ["r²SCAN+rVV10 single point with band energies, 3 runs (6 atoms, 64 k-points): from 5 s (bands at 1 k-point) to 9 s (bands at 101 k-points) on 4 vCPUs (Intel Xeon), summing to 21 s.", "r²SCAN+rVV10 single point with band energies, 4 runs (6 atoms, 64 k-points): from 4 s (bands at 320 k-points) to 8 s (bands at 250 k-points) on 16 vCPUs, summing to 25 s.", "BoltzTraP2, band interpolation and Boltzmann transport (6 atoms, 7 bands, 633 irreducible k-points): 27 s on 4 vCPUs (AMD EPYC).", "Together these used 9.9 vCPU-minutes."]}}